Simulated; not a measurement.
{"formula": "GeSi2O6", "space_group": "C2/c", "property": "electronic permittivity and Born charges", "method": {"name": "HSE06 perturbation theory, with the ions held, on the structure from r²SCAN", "program": "dft", "known_error": "In our tests of HSE06 on 19 crystals without moments, the electronic permittivity was typically 2% from the measured one, and at worst 35% too low."}, "notes": ["The indices and the reflectance, at normal incidence, hold well below the gap and above the vibrations, and the polarisability is by Clausius and Mossotti's relation. A single permittivity is a mean over directions, and the single index and the reflectance follow from the mean electronic permittivity. The principal indices are listed lowest first, and the birefringence is their spread.", "Tensors have x along a and y in the plane of a and b, and a Born tensor is that of the atom at its site's listed position, with a row for each direction of the field. An element's sites are numbered in the structure's order.", "The structure's stability wasn't tested in HSE06.", "The remaining notes are on the crystal's structure and ground state.", "The gap in r²SCAN is typically 20 to 30% too narrow, by our tests."], "caution": "The crystal's structure or ground state is in some doubt; see the notes after the results.", "structure": {"cell": {"a": 10.458, "b": 10.718, "c": 5.202, "beta": 120.38}, "sites": [["Ge", "4e", 0, 0.2088, 0.25], ["Si", "8f", 0.2117, 0.4201, 0.2928], ["O", "8f", 0.1145, 0.1161, 0.5543], ["O", "8f", 0.1092, 0.297, 0.1539], ["O", "8f", 0.1745, 0.4807, 0.5319]], "relaxed_in": "r²SCAN", "starting_structure": "a calculated one from the Alexandria database"}, "values": {"electronic_permittivity": 2.35, "refractive_index": 1.53, "principal_refractive_indices": [1.505, 1.54, 1.553], "birefringence": 0.048, "reflectance_below_the_gap": 0.044, "electronic_polarisability_Å3_per_formula_unit": 9.31, "electronic_permittivity_tensor": [[2.37, 0, 0.07], [0, 2.37, 0], [0.07, 0, 2.31]], "born_charges_e": [{"site": "Ge", "mean": 3.26, "tensor": [[3.45, 0, 0.61], [0, 3.43, 0], [0.51, 0, 2.89]]}, {"site": "Si", "mean": 3.38, "tensor": [[3.33, 0.48, -0.01], [-0.35, 3.41, -0.05], [0.07, -0.23, 3.38]]}, {"site": "O1", "mean": -1.62, "tensor": [[-1.78, 0.3, -0.64], [0.48, -1.43, 0.55], [-0.66, 0.47, -1.66]]}, {"site": "O2", "mean": -1.63, "tensor": [[-1.82, -0.83, -0.18], [-0.68, -1.96, -0.13], [-0.15, -0.12, -1.12]]}, {"site": "O3", "mean": -1.75, "tensor": [[-1.46, 0.42, 0.52], [0.44, -1.73, -0.84], [0.48, -0.84, -2.06]]}]}, "ground_state": {"method": "r²SCAN", "program": "dft", "energy_above_hull_meV_per_atom": 42, "magnetic_order": "none"}, "notes_on_the_results": {"notes": ["The remaining notes are on the crystal's structure and ground state.", "The crystal's relaxation moved far from the starting structure."]}, "run_times": {"this_property": ["HSE06 single point (18 atoms, 12 k-points): 10 s on 16 vCPUs (AMD EPYC).", "HSE06 DFPT permittivity and Born charges with their ground state (18 atoms, 12 k-points): 3.3 min on 16 vCPUs (AMD EPYC).", "Together these used 55 vCPU-minutes."]}}